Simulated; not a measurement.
{"formula": "HfNbSn", "space_group": "P4/nmm", "property": "relaxed structure and formation energy", "method": {"name": "r²SCAN", "program": "dft", "known_error": "On alloys and other crystals with few anions or none in our tests, it missed measured formation enthalpies by 0.05 eV per atom and volumes by 1.5% on average. Its competing phases and elements may have used any of our builds. Put on one zero, their energies agreed within 0.13 meV per atom in nine of ten, but about one magnetic run in fifty ended in another state."}, "notes": ["A learned potential took the relaxation's first steps, and DFT finished it. No distortion of lower symmetry was looked for, except any that an order of spins or orbitals brings, so the crystal may be unstable against one.", "The values with spin–orbit coupling rest on a further run, with no atom moved. All the others leave it out.", "The hull is built from a list of measured and predicted phases of these elements, in the same method. Most of those were relaxed by a learned potential and then loosely by DFT, which in a few left the potential's cell as it was.", "In our tests the cohesive energies of 22 transition metals missed by 0.4 eV per atom on average, and a compound carries its elements' errors in proportion.", "The states at the Fermi level are averaged over about 0.1 eV.", "The formation energy is relative to hcp Hf, bcc Nb and grey Sn.", "r²SCAN puts grey tin, the reference for Sn, about 0.1 eV per atom too far below white tin, the metal (against the real difference in Mehl et al., arXiv:2010.07168). So a metal's formation energy can be about 0.1 eV too high for each Sn atom, as our fit to measured intermetallics also finds, with a wide scatter. That changes its energy above the hull only where elemental Sn is a competing phase."], "structure": {"origin_choice": 2, "cell": {"a": 3.988, "c": 7.85}, "sites": [["Hf", "2c", 0.25, 0.25, 0.3624], ["Nb", "2a", 0.75, 0.25, 0], ["Sn", "2c", 0.25, 0.25, 0.733]], "relaxed_in": "r²SCAN", "before_relaxation": {"source": "a guess, made by putting other elements into a structure that a learned potential had relaxed, and scaling its cell", "space_group": "P4/nmm", "origin_choice": 2, "cell": {"a": 4.031, "c": 7.874}, "sites": [["Hf", "2c", 0.25, 0.25, 0.3627], ["Nb", "2a", 0.75, 0.25, 0], ["Sn", "2c", 0.25, 0.25, 0.7348]]}}, "values": {"formation_energy_eV_per_atom": -0.336, "energy_above_hull_meV_per_atom": 14, "cohesive_energy_eV_per_atom": 5.69, "band_gap_eV": 0.0, "states_at_fermi_level_per_eV_per_atom": 0.43, "unenhanced_sommerfeld_coefficient_mJ_per_K2_per_mol_of_atoms": 1.01, "density_g_per_cm3": 10.38, "volume_Å3_per_atom": 20.81, "magnetic_order": "none", "formation_energy_with_spin_orbit_eV_per_atom": -0.339, "band_gap_with_spin_orbit_eV": 0.0, "states_at_fermi_level_with_spin_orbit_per_eV_per_atom": 0.43, "dimensions_of_bonding": 3, "is_polar": false, "nearest_neighbours_Å": {"Nb–Nb": 2.82, "Nb–Sn": 2.89, "Hf–Sn": 2.91}, "neighbours": {"Hf": "5 Sn (1 at 2.91 and 4 at 2.92 Å), 4 Nb at 3.47 Å and 4 Hf at 3.55 Å", "Nb": "4 Nb at 2.82 Å, 4 Sn at 2.89 Å and 4 Hf at 3.47 Å", "Sn": "4 Nb at 2.89 Å and 5 Hf (1 at 2.91 and 4 at 2.92 Å)"}, "shortest_distances_of_other_pairs_Å": {"Sn–Sn": 3.99}, "lowest_mixture_of_other_formulas": [{"formula": "Hf5Sn3", "space_group": "P6_3/mcm", "share_of_atoms": 0.333, "formation_energy_eV_per_atom": -0.433, "structure_is_from": "the Materials Project"}, {"formula": "Nb3Sn", "space_group": "Pm-3n", "share_of_atoms": 0.333, "formation_energy_eV_per_atom": -0.226, "structure_is_from": "the Materials Project"}, {"formula": "Hf3Nb2Sn3", "space_group": "P6_3/mcm", "share_of_atoms": 0.333, "formation_energy_eV_per_atom": -0.385, "structure_is_by_analogy": true}], "energy_above_that_mixture_meV_per_atom": 12}, "notes_on_the_results": {"notes": ["The crystal lies 14 meV per atom above another structure of this formula, one from Alexandria in space group I4/mmm. That structure has a formation energy of −0.350 eV per atom and 20.9 Å³ per atom, and is listed with 6 atoms in its primitive cell. On its own mesh of k-points, that structure's gap is zero in r²SCAN.", "No lower state came from starting with parallel or opposed spins."]}, "run_times": {"relaxation_and_ground_state": ["The learned potential PET-MAD, first guess at the structure, which DFT may not use (6 atoms): 10 s on 4 vCPUs (AMD EPYC).", "r²SCAN single point, 12 runs: from 9 s (6 atoms, 64 k-points, spin-polarised) to 47 s (12 atoms, 196 k-points, spin-polarised, light settings) on 4 vCPUs (Intel Xeon), summing to 3.9 min.", "r²SCAN single point (12 atoms, 150 k-points, spin-polarised, light settings): 25 s on 16 vCPUs (Intel Xeon).", "r²SCAN relaxation (6 atoms, 294 k-points, 6 steps): 20 s on 4 vCPUs (Intel Xeon).", "r²SCAN single point with band energies (6 atoms, 384 k-points, bands at 178 k-points): 21 s on 4 vCPUs (Intel Xeon).", "r²SCAN single point with density of states (6 atoms, 144 k-points, 1,152-point k-mesh for the density of states): 19 s on 4 vCPUs (Intel Xeon).", "r²SCAN+SOC single point with density of states (6 atoms, 144 k-points, 1,152-point k-mesh for the density of states): 11 s on 16 vCPUs (AMD EPYC).", "Together these used 30 vCPU-minutes."]}}